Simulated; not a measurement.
{"formula": "Rb2Te3", "space_group": "Pnma", "property": "Bader charges", "method": {"name": "r²SCAN+rVV10, with Bader's analysis of the density", "program": "our DFT code", "known_error": "In our tests on over 100 crystals, our DFT code's and VASP's mean charges of an element differed by 0.01 e in the median, and by about 0.3 e at most, in perchlorates, where our DFT code's match a calculation with all the electrons."}, "notes": ["Sites are numbered by element in the order of the structure's list, and are given only where an element's atoms differ by 0.05 e or more.", "A Bader charge is not an oxidation state: in a salt it's usually smaller, and in an alloy it also counts how the atoms share the space.", "Our own script averages the atoms' charges, and gives any maximum of the density on a bond between two like atoms of a non-metal or metalloid to those atoms.", "The values leave out spin–orbit coupling.", "The remaining notes are on the crystal's structure and ground state.", "Without spin–orbit coupling, a narrow gap in r²SCAN+rVV10 of a compound of Sb, Te, Hg or Tl can be too wide as well as too narrow."], "values": {"mean_charges_e": {"Rb": 0.78, "Te": -0.52}, "charges_of_unlike_sites_e": {"Te1": -0.71, "Te2": -0.69, "Te3": -0.16}, "mean_basin_volumes_Å3": {"Rb": 30.0, "Te": 46.6}}, "structure": {"cell": {"a": 16.203, "b": 10.618, "c": 4.646}, "sites": [["Rb", "8d", 0.1234, 0.0314, 0.2188], ["Te", "4c", 0.0139, 0.25, 0.7024], ["Te", "4c", 0.2413, 0.25, 0.7822], ["Te", "4c", 0.376, 0.25, 0.1744]], "relaxed_in": "r²SCAN+rVV10", "starting_structure": "a measured one from the Crystallography Open Database"}, "ground_state": {"method": "r²SCAN+rVV10", "program": "our DFT code", "energy_above_hull_meV_per_atom": 0, "magnetic_order": "none"}, "run_times": {"this_property": ["Our DFT code, r²SCAN+rVV10 single point with Bader charges (20 atoms, 48 k-points): 13 s on 16 vCPUs (AMD EPYC)."]}}